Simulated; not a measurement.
{"formula": "Cu2InGaS4", "space_group": "I-4", "property": "self-trapping of a carrier as a small polaron", "of": {"carrier": "hole"}, "method": {"name": "r²SCAN supercell at one k-point, searched from several distortions in PBEsol, with the carrier's self-interaction avoided by taking its energy from an orbital of the distorted, neutral cell and its forces from a run with a twentieth of it", "program": "VASP 6.6.1, with our DFT code for the permittivities", "known_error": "In 34 cases in oxides and halides, of which only three were free holes, it agreed with measurement on whether a carrier traps itself."}, "notes": ["A starting distortion around a single atom was calculated for Cu and S, and for no other element.", "Only a few of the crystal's bonds and sites were distorted, so a trap elsewhere isn't ruled out.", "The remaining notes are on the crystal's structure and ground state.", "r²SCAN puts Cu's and Ag's filled d levels too high, so such a compound's gap is typically 0.6 to 1.1 eV too narrow, and can close."], "structure": {"cell": {"a": 5.416, "c": 10.839}, "sites": [["Cu", "2a", 0, 0, 0], ["Cu", "2c", 0, 0.5, 0.25], ["In", "2b", 0, 0, 0.5], ["Ga", "2d", 0, 0.5, 0.75], ["S", "8g", 0.2342, 0.2363, 0.8685]], "relaxed_in": "r²SCAN", "starting_structure": "a calculated one from the Open Quantum Materials Database"}, "values": {"trapping_energy_eV": 0.0}, "ground_state": {"method": "r²SCAN", "program": "our DFT code", "energy_above_hull_meV_per_atom": 4, "magnetic_order": "none"}, "notes_on_the_results": {"notes": ["The supercell has 48 atoms, and its images lie 10.1 Å apart. In that cell, at one mean-value k-point, away from Γ, VASP relaxed seven starting distortions with PBEsol, in which none bound the hole, and then the likeliest of them with r²SCAN. In r²SCAN, at that k-point, the undistorted cell's highest filled orbital is 70% on Cu and 28% on S, counting only what lies within spheres about the atoms.", "No self-trapped hole was found. From the likeliest starting structure it spread too far to count as localised in both functionals, even when the forces that it exerts on the atoms were artificially increased. So the trapping energy is given as 0. A large polaron, wider than the cell, isn't ruled out."]}, "run_times": {"this_property": ["Our DFT code, r²SCAN single point (8 atoms, 75 k-points): 11 s on 4 vCPUs (AMD EPYC).", "Our DFT code, r²SCAN DFPT Γ-point phonons, permittivity and Born charges with their ground state (8 atoms, 245 k-points, further k-points of its own for the field's response): 67 s on 16 vCPUs (AMD EPYC)."]}}